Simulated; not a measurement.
{"formula": "NiCr11S16", "space_group": "C2/m", "property": "electric field gradients and quadrupole couplings", "method": {"name": "r²SCAN", "program": "our DFT code", "known_error": "In our tests on 74 crystals, none a known magnet or with a U, 83 quadrupole couplings lay typically 10% from the measured ones, but small ones can be far off, and in four salts with nearly degenerate d orbitals Fe's Mössbauer splittings were mostly 1.6 to 3 times too large."}, "notes": ["The gradients are for atoms at rest. Vzz is the tensor's principal value of largest size. A coupling is the size of eQVzz/h, for the isotope's tabulated quadrupole moment Q (Stone, IAEA, INDC(NDS)-0833, 2021). A site's number counts its element's sites in the structure's order.", "The gradient at Ni is less sure than the known error says. In our repeats of gradients over 0.3 × 10²¹ V/m² that passed our other checks, our DFT code's and VASP's sizes differed by over a quarter at 17 of 48 sites of Ni and 12 of 44 of Ir, against 4% of all others.", "The gradients are those of the magnetic state, whose order, uneven filling of the orbitals or slight distortion can give a site a gradient or an asymmetry that the structure's symmetry forbids. Where it makes a site's atoms differ, the largest is given. An NQR line leaves out the hyperfine field of that order, which would split it.", "The remaining notes are on the crystal's structure and ground state.", "Without a U, r²SCAN can turn an insulating sulfide or selenide with moments into a metal, as r²SCAN did GaV₄S₈ in our tests, though most such metals had no gap in HSE06 either.", "r²SCAN can give a metal moments that are too large, or that the real one lacks, and can choose the wrong order.", "r²SCAN's large moments on Cr made several metals' volumes over 5% too large in our tests."], "caution": "Some of these results are doubtful; see the notes after them.", "values": {"sites": {"Ni": {"Vzz_1e21_V_per_m2": -1.28, "asymmetry": 0.9, "isotope": "61Ni", "quadrupole_coupling_size_MHz": 5.03, "highest_NQR_line_MHz": 2.83}, "Cr1": {"Vzz_1e21_V_per_m2": -1.36, "asymmetry": 0.31, "isotope": "53Cr", "quadrupole_coupling_size_MHz": 4.95, "highest_NQR_line_MHz": 2.51}, "Cr2": {"Vzz_1e21_V_per_m2": -0.66, "asymmetry": 0.44, "isotope": "53Cr", "quadrupole_coupling_size_MHz": 2.38, "highest_NQR_line_MHz": 1.23}, "Cr3": {"Vzz_1e21_V_per_m2": -0.9, "asymmetry": 0.53, "isotope": "53Cr", "quadrupole_coupling_size_MHz": 3.26, "highest_NQR_line_MHz": 1.7}, "Cr4": {"Vzz_1e21_V_per_m2": -2.08, "asymmetry": 0.51, "isotope": "53Cr", "quadrupole_coupling_size_MHz": 7.56, "highest_NQR_line_MHz": 3.94}, "Cr5": {"Vzz_1e21_V_per_m2": 0.61, "asymmetry": 0.67, "isotope": "53Cr", "quadrupole_coupling_size_MHz": 2.2, "highest_NQR_line_MHz": 1.18}, "Cr6": {"Vzz_1e21_V_per_m2": -0.45, "asymmetry": 0.64, "isotope": "53Cr", "quadrupole_coupling_size_MHz": 1.63, "highest_NQR_line_MHz": 0.868}, "S1": {"Vzz_1e21_V_per_m2": 2.93, "asymmetry": 0.97, "Vzz_axis": "towards a neighbouring Ni", "isotope": "33S", "quadrupole_coupling_size_MHz": 4.91, "highest_NQR_line_MHz": 2.81}, "S2": {"Vzz_1e21_V_per_m2": -2.28, "asymmetry": 0.32, "Vzz_axis": "along c", "isotope": "33S", "quadrupole_coupling_size_MHz": 3.83, "highest_NQR_line_MHz": 1.95}, "S3": {"Vzz_1e21_V_per_m2": -2.58, "asymmetry": 0.33, "Vzz_axis": "along c", "isotope": "33S", "quadrupole_coupling_size_MHz": 4.32, "highest_NQR_line_MHz": 2.2}, "S4": {"Vzz_1e21_V_per_m2": 2.29, "asymmetry": 0.06, "Vzz_axis": "along c (towards a neighbouring Cr)", "isotope": "33S", "quadrupole_coupling_size_MHz": 3.84, "highest_NQR_line_MHz": 1.92}, "S5": {"Vzz_1e21_V_per_m2": 2.11, "asymmetry": 0.17, "Vzz_axis": "along c (towards a neighbouring Cr)", "isotope": "33S", "quadrupole_coupling_size_MHz": 3.54, "highest_NQR_line_MHz": 1.78}, "S6": {"Vzz_1e21_V_per_m2": -3.0, "asymmetry": 0.63, "Vzz_axis": "along c", "isotope": "33S", "quadrupole_coupling_size_MHz": 5.04, "highest_NQR_line_MHz": 2.68}, "S7": {"Vzz_1e21_V_per_m2": -2.28, "asymmetry": 0.18, "Vzz_axis": "at 51° to its shortest bond (to Cr)", "isotope": "33S", "quadrupole_coupling_size_MHz": 3.83, "highest_NQR_line_MHz": 1.93}, "S8": {"Vzz_1e21_V_per_m2": 2.45, "asymmetry": 0.49, "Vzz_axis": "towards a neighbouring Cr", "isotope": "33S", "quadrupole_coupling_size_MHz": 4.11, "highest_NQR_line_MHz": 2.14}}}, "structure": {"cell": {"a": 12.645, "b": 3.467, "c": 21.321, "beta": 95.23}, "sites": [["Ni", "2a", 0, 0, 0], ["Cr", "2d", 0, 0.5, 0.5], ["Cr", "4i", 0.0632, 0, 0.3183], ["Cr", "4i", 0.1902, 0, 0.9318], ["Cr", "4i", 0.2523, 0, 0.2483], ["Cr", "4i", 0.3063, 0, 0.5722], ["Cr", "4i", 0.4406, 0, 0.1777], ["S", "4i", -0.0099, 0, 0.1111], ["S", "4i", 0.1052, 0, 0.7469], ["S", "4i", 0.1405, 0, 0.5036], ["S", "4i", 0.2434, 0, 0.3614], ["S", "4i", 0.2606, 0, 0.1352], ["S", "4i", 0.3601, 0, 0.9943], ["S", "4i", 0.391, 0, 0.7559], ["S", "4i", 0.4874, 0, 0.6148]], "relaxed_in": "r²SCAN", "starting_structure": "a calculated one from the Alexandria database"}, "ground_state": {"method": "r²SCAN", "program": "our DFT code", "energy_above_hull_meV_per_atom": 14, "magnetic_order": "ferrimagnetic", "kind_of_order_is_decided_in_this_method": false}, "notes_on_the_results": {"notes": ["By Löwdin's projections, S1's p orbital along the axis of Vzz holds 1.54 electrons, and the two across it 1.57 each on average; S3's p orbital along the axis of Vzz holds 1.62 electrons, and the two across it 1.57 each on average; S6's p orbital along the axis of Vzz holds 1.61 electrons, and the two across it 1.58 each on average. These counts move charge from anions to cations, so they compare only between sites with like neighbours, and to about 0.03 electron. In our tests an imbalance of under 0.2 electron followed the gradient poorly.", "At Ni, Cr1, Cr2, Cr3, Cr4, Cr5 and Cr6, a coarser mesh of k-points may change the gradient by up to a quarter, or by 0.04 × 10²¹ V/m² where it is small.", "Where the asymmetry is near 1, Vzz's sign and axis say little.", "The remaining notes are on the crystal's structure and ground state.", "The magnetic order is undecided, since the lowest states are too close to rank with confidence.", "Against the structure on which the magnetic orders were first compared, the lowest one's relaxation strains the crystal by up to 1.9% and shifts atoms by up to 0.09 Å."]}, "run_times": {"this_property": ["Our DFT code, r²SCAN single point with electric field gradients, 2 runs (28 atoms, spin-polarised): 1.8 min (144 k-points) and 2.1 min (300 k-points) on 16 vCPUs (AMD EPYC).", "Our DFT code, r²SCAN single point (28 atoms, 192 k-points, spin-polarised): 4.8 min on 16 vCPUs (Intel Xeon).", "Together these used 2.3 vCPU-hours."]}}